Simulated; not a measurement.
{"formula": "CaPtAuAl2", "space_group": "P4/nmm", "property": "optical response and colour of a metal", "method": {"name": "r²SCAN", "program": "dft", "known_error": "In our tests on 21 metals, its reflectance near 633 nm missed the measured one by 4 percentage points in the median, but by 19 to 28 in copper, TiN and AuAl₂, and in an earlier test by 38 in VN."}, "notes": ["The spectrum is that of independent particles, without local fields or spin–orbit coupling. The free electrons' damping isn't calculated, but taken as 0.1 eV. The transitions between bands are smeared by 0.1 eV, and their lifetimes, which would smooth peaks and dips, are left out.", "A reflectance is a flat surface's at normal incidence, and the colour is that of its mirror reflection in daylight. They and ε are means over polarisations. The film is free-standing and has that mean ε, and the sunlight is AM1.5G. The sphere is far smaller than the wavelength, and a value for a range is a mean over photon energy.", "r²SCAN puts the filled d bands of Au too high, so any transitions from them begin too low, in a true metal by some tenths of an eV.", "The lowest plasmon is taken as the first energy at which ε₁ rises through zero with an ε₂ under 2, or under 5 if that zero is sharp. The strongest peak of energy loss can lie far higher. Over 8 eV ε₁ often grazes zero, so the plasmon can be many eV wide, and another zero could have counted. Its energy hasn't been tested against measurement."], "structure": {"origin_choice": 2, "cell": {"a": 4.362, "c": 10.232}, "sites": [["Ca", "2c", 0.25, 0.25, 0.2517], ["Pt", "2c", 0.25, 0.25, 0.6259], ["Au", "2a", 0.75, 0.25, 0], ["Al", "2b", 0.75, 0.25, 0.5], ["Al", "2c", 0.25, 0.25, 0.8647]], "relaxed_in": "r²SCAN", "starting_structure": "a calculated one from the Open Quantum Materials Database"}, "values": {"unscreened_plasma_energy_of_free_electrons_eV": 5.17, "least_unscreened_plasma_energy_over_polarisations_eV": 4.1, "polarisation_of_plasmon_and_onset": "across c", "lowest_plasmon_eV": 12.22, "interband_onset_eV": null, "reflectance_percent": {"450 nm": 66, "550 nm": 71, "633 nm": 74, "650 nm": 75}, "permittivity_at_633_nm": {"ε1": -15, "ε2": 13}, "interband_ε2": {"0.5 eV": 81, "0.75 eV": 71, "1 eV": 46, "1.25 eV": 32, "1.5 eV": 22, "2 eV": 12, "3 eV": 4.5, "5 eV": 6.2}, "plasmonic_quality_−ε1/ε2_at_633_nm": 1.2, "colour_CIELAB": {"L*": 88, "a*": 1, "b*": 4, "C*": 4}, "sunlight_absorbed_by_an_opaque_piece_percent": 26, "daylight_through_a_10_nm_film_percent": 33, "width_of_hyperbolic_range_eV": 0.0, "absorption_of_a_small_sphere_in_water_um2_per_um3": {"400 to 700 nm": 26, "700 to 1350 nm": 3.3}, "mean_interband_ε2_from_800_to_2500_nm": 49}, "ground_state": {"method": "r²SCAN", "program": "dft", "energy_above_hull_meV_per_atom": 38, "magnetic_order": "none"}, "notes_on_the_results": {"notes": ["The free electrons' plasma energy is 5.17 eV (5.6 across c and 4.1 along c). The plasmon is given for light polarised across c, where the crystal conducts best. That polarisation's ε₁ first rises through zero at 4.05 eV, but with an ε₂ of 4.7 that is too damped to count as a plasmon. With such a loss a zero counts only if its width is under a fifth of its energy, and this one's width is 2.92 eV. The lowest zero that is sharp, or has little loss, is the plasmon at 12.22 eV.", "Up to 8 eV, the mean ε₂ of the transitions between bands has a local peak of 6.4 at 4.8 eV. For light polarised across c, the ε₂ of the transitions between bands is already over 1 at 0.3 eV, the lowest energy that is looked at, so no onset is given. A clear window, in which it stays under 1 just above the plasmon, is looked for only where the plasmon lies under 5 eV.", "At 633 nm, by axis, ε is −13 + 15i across c and −18 + 9.0i along c. Depending on the polarisation, it reflects 71% across c and 82% along c, a contrast of 11 points.", "Between 0.5 and 5 eV, a small sphere of it in water absorbs with its most prominent peak at 3.24 eV, where its cross-section for each volume is 93 μm² per μm³ and ε is −2.8 + 2.8i for the polarisation that absorbs most. The sphere's plasmon needs ε₁ near −3.5 and a small ε₂.", "From 3.59 eV to 4.04 eV, ε₁ is negative for one polarisation and positive for another, and that is the widest of several such stretches. But to count as hyperbolic it has to be larger in size than ε₂ in both, and no such range is 0.05 eV wide. Within that stretch it comes nearest at 3.88 eV, where ε is −0.71 + 4.4i across c and 0.66 + 5.0i along c."]}, "run_times": {"this_property": ["r²SCAN single point with independent-particle optics (10 atoms, 294 k-points, 147-point k-mesh for the optics, 135 bands, k·p interpolation between the k-points): 76 s on 4 vCPUs (AMD EPYC)."]}}